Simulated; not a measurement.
{"material": "TiReSi", "space_group": "P-62m (189)", "method": "Plane-wave PAW DFT in our DFT code, on a perfect, fully ordered crystal, which may really be disordered, or stable only at another pressure or temperature. The main method, r²SCAN, relaxed it at 0 K within its space group, and searched its primitive cell for a lower electronic or magnetic state. Its Fermi surface is in r²SCAN, PBEsol, LAK (the meta-GGA of Lebeda, Aschebrock and Kümmel), HSE06 and r²SCAN with spin–orbit coupling, all from that structure and any moments, with no further search. Spin–orbit coupling is left out unless it's named. The interpolated bands were cut into sheets at a row of energies, for a thermal mean at 295 K, and Chambers's formula was summed over the electrons' semiclassical orbits on them, without magnetic breakdown. Except in any section on phonons, the scattering isn't calculated. Every state is assumed to have either the same mean free path λ or the same relaxation time, whose size then cancels from the weak-field Hall coefficient.", "definitions": "The Hall tensor R is that of E = (R B) × J, and is negative for electrons. Its mean is a third of its trace. The Hall density is 1/|eR|, from that mean, and counts the carriers only for a single round pocket. ρλ is the resistivity times an equal path, and its mean is that of the mean conductivity. The Hall mobility is the size of the mean R over the mean resistivity, so in an anisotropic metal it mixes directions. It's left out where the anisotropy is extreme, or puts it above the mobility for every choice of axes. The ballistic conductance is per area of the named plane. x lies along a, y in the plane of a and b, and z at right angles to both.", "tests": "Our tests, as shares of a Hall tensor's largest component (or of 0.5e-10 m³/C, if that is more), for assumed scattering: in the main method, finer meshes and sheets moved about 4,000 metals' tensors at 0 K by a median 0.3%, about one in 100 by over 10%, and the worst by 56%. Our own sum over the triangles stands in for the orbits where the usual sheets failed, where ρλ differs over tenfold between directions, or where the tensors at 0 and 295 K lie very far apart. In PBEsol, VASP with BoltzTraP2 repeated 131 cells of up to 8 atoms within a median 2.5% for equal paths and 5% for equal times, though a tenth were over about 20% off, and the worst 73%. The finer settings moved the mean transverse magnetoresistance at 100 T nm by a median 0.3% of itself and up to 20%, where it's over 0.001%. HSE06's k-mesh is twice as coarse as the others', and neither it nor the phonons' meshes were tested.", "lab_check": "Our Hall coefficients missed their lab check, which was fixed beforehand for equal paths. In 15 nonmagnetic compounds at room temperature, two of them silicides and none an aluminide, the main method's differed from the measured ones by a median 59%, with one sign wrong, and 5 of 14 elements' signs were wrong too. For equal times the compounds' differed by 57%, with no sign wrong. With the phonons' own scattering they differed by 39%, with no sign wrong, in the 14 that gave a value. Most of the measurements are of films or were read off figures, and three doubtful ones were left out. Other studies of three of our worst misses, which we looked for only afterwards, differ from those used by up to tenfold and lie nearer to ours, so these figures may overstate our errors up to twofold.", "series": ["Crystals in P-62m with 3 Re, 1+2 Si and 3 X in the primitive cell: Hall coefficients"], "doubts": ["Some of these results are doubtful; see the notes after them."], "with_the_phonons'_scattering": "Its phonons weren't calculated, so its stability is unchecked too.", "Hall_coefficient_at_295_K_for_assumed_scattering_1e-10_m3_C": {"r²SCAN": {"equal_mean_free_paths": {"field along a": 13.3, "field along c": 23.0, "mean": 16.6}, "equal_relaxation_times": {"field along a": 8.96, "field along c": 18.3, "mean": 12.1}}, "PBEsol": {"equal_mean_free_paths": {"field along a": 13.8, "field along c": 26.0, "mean": 17.9}, "equal_relaxation_times": {"field along a": 8.75, "field along c": 21.9, "mean": 13.1}}, "LAK": {"equal_mean_free_paths": {"field along a": 13.4, "field along c": 21.8, "mean": 16.2}, "equal_relaxation_times": {"field along a": 9.24, "field along c": 16.8, "mean": 11.8}}, "HSE06": {"equal_mean_free_paths": {"field along a": 11.6, "field along c": 11.2, "mean": 11.4}, "equal_relaxation_times": {"field along a": 8.88, "field along c": 6.06, "mean": 7.94}}, "r²SCAN with spin–orbit coupling": {"equal_mean_free_paths": {"field along a": 14.2, "field along c": 21.0, "mean": 16.5}, "equal_relaxation_times": {"field along a": 9.17, "field along c": 15.5, "mean": 11.3}}}, "its_mean_for_equal_paths": {"sign": "All 5 methods with a value have it positive, though they share that assumption.", "range_across_methods_1e-10_m3_C": 6.5, "as_percent_of_their_mean_size": 41.0}, "from_that_mean": {"r²SCAN": {"sign": "as of holes", "Hall_density_1e22_per_cm3": 0.377, "Hall_density_per_atom": 0.0538, "Hall_mobility_for_each_nm_of_path_cm2_V_s": 4.63}, "PBEsol": {"sign": "as of holes", "Hall_density_1e22_per_cm3": 0.349, "Hall_density_per_atom": 0.0498, "Hall_mobility_for_each_nm_of_path_cm2_V_s": 5.0}, "LAK": {"sign": "as of holes", "Hall_density_1e22_per_cm3": 0.385, "Hall_density_per_atom": 0.0549, "Hall_mobility_for_each_nm_of_path_cm2_V_s": 4.51}, "HSE06": {"sign": "as of holes", "Hall_density_1e22_per_cm3": 0.545, "Hall_density_per_atom": 0.0778, "Hall_mobility_for_each_nm_of_path_cm2_V_s": 3.13}, "r²SCAN with spin–orbit coupling": {"sign": "as of holes", "Hall_density_1e22_per_cm3": 0.379, "Hall_density_per_atom": 0.054, "Hall_mobility_for_each_nm_of_path_cm2_V_s": 4.48}}, "by_band_in_r²SCAN_for_equal_paths": {"about": "The bands near the Fermi level, upwards in energy, but for those with next to no part. Two that a screw axis sticks together on a face of the zone count as one.", "bands": [{"percent_of_the_conductivity": 52.1, "part_of_the_mean_Hall_coefficient_1e-10_m3_C": 16.8}, {"percent_of_the_conductivity": 47.9, "part_of_the_mean_Hall_coefficient_1e-10_m3_C": -0.226}]}, "magnetoresistance": {"about": "The rise of the resistivity in a field, in % and to no finer than 0.001, for equal paths. It depends only on the field times the path. A mean is over fields and currents along x, y and z. These values have no lab check.", "transverse_mean": {"r²SCAN": {"100 T nm": 0.92, "1000 T nm": 35.0}, "PBEsol": {"100 T nm": 1.0, "1000 T nm": 38.0}, "LAK": {"100 T nm": 0.9, "1000 T nm": 36.0}, "HSE06": {"100 T nm": 0.71, "1000 T nm": 31.0}, "r²SCAN with spin–orbit coupling": {"100 T nm": 1.5, "1000 T nm": 41.0}}, "longitudinal_mean": {"r²SCAN": {"100 T nm": 0.58, "1000 T nm": 14.0}, "PBEsol": {"100 T nm": 0.65, "1000 T nm": 16.0}, "LAK": {"100 T nm": 0.57, "1000 T nm": 15.0}, "HSE06": {"100 T nm": 0.42, "1000 T nm": 13.0}, "r²SCAN with spin–orbit coupling": {"100 T nm": 0.85, "1000 T nm": 16.0}}, "in_r²SCAN_at_100_T_nm": {"field along x": {"current along x": 0.83, "current along y": 1.5, "current along z": 0.4}, "field along y": {"current along x": 1.6, "current along y": 0.77, "current along z": 0.4}, "field along z": {"current along x": 0.81, "current along y": 0.81, "current along z": 0.13}}}, "Fermi_surface": {"r²SCAN": {"rho_lambda_1e-16_ohm_m2": {"along a": 60.2, "along c": 19.8, "mean": 35.8}, "mean_speed_1e5_m_s": 3.86, "ballistic_conductance_1e15_S_m2": {"(0001)": 0.297, "(10-10)": 0.139, "(11-20)": 0.145, "(10-11)": 0.274}}, "PBEsol": {"rho_lambda_1e-16_ohm_m2": {"along a": 61.8, "along c": 19.4, "mean": 35.8}, "mean_speed_1e5_m_s": 3.58, "ballistic_conductance_1e15_S_m2": {"(0001)": 0.302, "(10-10)": 0.137, "(11-20)": 0.141, "(10-11)": 0.277}}, "LAK": {"rho_lambda_1e-16_ohm_m2": {"along a": 60.8, "along c": 19.8, "mean": 35.9}, "mean_speed_1e5_m_s": 3.96, "ballistic_conductance_1e15_S_m2": {"(0001)": 0.298, "(10-10)": 0.14, "(11-20)": 0.145, "(10-11)": 0.274}}, "HSE06": {"rho_lambda_1e-16_ohm_m2": {"along a": 59.5, "along c": 20.7, "mean": 36.6}, "mean_speed_1e5_m_s": 4.71, "ballistic_conductance_1e15_S_m2": {"(0001)": 0.283, "(10-10)": 0.138, "(11-20)": 0.144, "(10-11)": 0.265}}, "r²SCAN with spin–orbit coupling": {"rho_lambda_1e-16_ohm_m2": {"along a": 67.6, "along c": 19.2, "mean": 36.8}, "mean_speed_1e5_m_s": 3.61, "ballistic_conductance_1e15_S_m2": {"(0001)": 0.302, "(10-10)": 0.129, "(11-20)": 0.133, "(10-11)": 0.276}}}, "at_0_K": {"Hall_coefficient_1e-10_m3_C": {"r²SCAN": {"equal_mean_free_paths": {"field along a": 13.5, "field along c": 21.9, "mean": 16.3}, "equal_relaxation_times": {"field along a": 9.05, "field along c": 16.9, "mean": 11.7}}}, "largest_change_of_a_component_with_finer_meshes_and_sheets_in_r²SCAN": {"equal_mean_free_paths": {"1e-10_m3_C": 0.088, "percent_of_the_largest_component": 0.4}, "equal_relaxation_times": {"1e-10_m3_C": 0.08, "percent_of_the_largest_component": 0.5}}}, "copper_calculated_likewise": {"Hall_coefficient_at_295_K_1e-10_m3_C": {"with_the_phonons'_scattering": {"r²SCAN": -0.399, "PBEsol": -0.389, "RPBE": -0.477}, "equal_mean_free_paths": {"r²SCAN": -0.357, "PBEsol": -0.358, "LAK": -0.35, "HSE06": -0.375}, "equal_relaxation_times": {"r²SCAN": -0.452, "PBEsol": -0.453, "LAK": -0.444, "HSE06": -0.472}}, "transverse_magnetoresistance_at_100_T_nm_percent": {"r²SCAN": 0.027, "PBEsol": 0.027, "LAK": 0.027, "HSE06": 0.028}}, "structure_in_r²SCAN": {"conventional_cell": {"lengths_A": [6.776, 6.776, 3.2289], "angles_deg": [90.0, 90.0, 120.0]}, "primitive_vectors_A": [[6.776, 0.0, 0.0], [-3.388, 5.8682, 0.0], [0.0, 0.0, 3.2289]], "fractional_sites": [["Ti", 0.4025, 0.0, 0.0], ["Ti", 0.0, 0.4025, 0.0], ["Ti", 0.5975, 0.5975, 0.0], ["Re", 0.7379, 0.0, 0.5], ["Re", 0.0, 0.7379, 0.5], ["Re", 0.2621, 0.2621, 0.5], ["Si", 0.0, 0.0, 0.0], ["Si", 0.3333, 0.6667, 0.5], ["Si", 0.6667, 0.3333, 0.5]]}, "notes_on_the_results": {"doubts": ["In HSE06 the program warned of a possible lower state, with a gap or unpaired spins, though true metals can get that warning too. None was searched for.", "In r²SCAN its ρλ differs 3-fold between directions, so a polycrystal's Hall coefficient can lie far from this mean."]}, "run_times": ["r²SCAN relaxation of the crystal, with a search for lower electronic states, in our DFT code (9 atoms): 168 s on 32 vCPUs (Intel Xeon).", "r²SCAN Fermi sheets at 295 K, with their orbits in a magnetic field, in our DFT code (9 atoms): 57 s on 16 vCPUs (AMD EPYC).", "r²SCAN Fermi sheets at 0 K, with their orbits in a magnetic field, in our DFT code, 2 runs (9 atoms): 29 to 100 s each on 16 vCPUs (Intel Xeon).", "PBEsol Fermi sheets at 295 K, with their orbits in a magnetic field, in our DFT code (9 atoms): 57 s on 16 vCPUs (Intel Xeon).", "LAK Fermi sheets at 295 K, with their orbits in a magnetic field, in our DFT code (9 atoms): 27 s on 16 vCPUs (AMD EPYC).", "HSE06 Fermi sheets at 295 K, with their orbits in a magnetic field, in our DFT code (9 atoms): 76 s on 16 vCPUs (Intel Xeon).", "r²SCAN with spin–orbit coupling Fermi sheets at 295 K, with their orbits in a magnetic field, in our DFT code (9 atoms): 488 s on 16 vCPUs (Intel Xeon)."]}